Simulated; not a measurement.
{"formula": "Y2ScMg3", "space_group": "P4/mmm", "property": "magnetic moments under pressure", "method": {"name": "r²SCAN, from cells of slightly less and more volume with the shape and atoms relaxed, at 0 K", "program": "dft", "known_error": "In our tests of r²SCAN on three strongly magnetic metals, the net moment's fall with pressure was within 12% of the measured one in two of them, but three times too small in YFe₂, and in 29 crystals whose d ln m/d ln V was 1 or more, another meta-GGA found no magnetic order in half, and typically differed by a factor of two in the rest."}, "caution": "The crystal's structure or ground state is in some doubt; see the notes after the results.", "values": {"log_moment_slope_with_log_volume": 1.51, "hydrostatic_bulk_modulus_GPa": 46.3}, "structure": {"cell": {"a": 3.739, "c": 11.271}, "sites": [["Y", "2g", 0, 0, 0.3266], ["Sc", "1a", 0, 0, 0], ["Mg", "1d", 0.5, 0.5, 0.5], ["Mg", "2h", 0.5, 0.5, 0.1511]], "relaxed_in": "r²SCAN", "starting_structure": "a calculated one from the Alexandria database"}, "ground_state": {"method": "r²SCAN", "program": "dft", "energy_above_hull_meV_per_atom": 9, "magnetic_order": "ferromagnetic"}, "notes_on_the_results": {"notes": ["With 2% less and more volume (steps of 0.02 in ln V), and the shape and atoms relaxed, in the same magnetic order, the pressure changes by +0.96 and −0.89 GPa, which is a bulk modulus of 46.3 GPa. Each 1% of volume changes a by 0.35% and c by 0.30%.", "The integral of the spin density's size, which is 0.15 μB per atom, changes by −3.30% when squeezed and by +2.73% when stretched, so d ln m/d ln V is 1.51. The net moment changes by −0.025 and +0.019 μB per formula unit.", "The remaining notes are on the crystal's structure and ground state.", "DFT often gives a metal weak moments that the real one lacks, so this one's may not be real."]}, "run_times": {"this_property": ["r²SCAN relaxation in a fixed cell, 7 runs (6 atoms, 588 k-points, spin-polarised): from 11 s (1 step) to 26 s (3 steps) on 16 vCPUs (AMD EPYC), summing to 1.9 min."]}}